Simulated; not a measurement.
{"step": "CHCNH* → CNH* + CH*", "face": "Rh(111)", "about": "Part of a network of reactions for the thermal atomic layer deposition of Rh on itself. The slab was cut from the crystal at rev-vdW-DF2's lattice (a = 3.811 Å), and is 6.6 Å thick, with its lowest 50% of atoms held. In rev-vdW-DF2's tests of this slab with Cl, CO and an adatom, a finer k-mesh than the energies' moved an energy of adsorption by up to 0.01 eV (0.6%), a wider cell (where the site was the same) by 0.04 eV (2.1%), and more held layers by 0.06 eV (3.0%), where the percentages are of those energies' mean size. The clean slab has no moment in rev-vdW-DF2, but r²SCAN+rVV10 has a magnetic state that is 3 meV an atom lower, which isn't used.", "method": "Plane-wave PAW DFT in our DFT code. rev-vdW-DF2 made the structures and vibrations, from starts that learned potentials proposed, and r²SCAN+rVV10, optB88-vdW and RPBE are single points on those structures. optB88-vdW is close kin to rev-vdW-DF2, so their agreement shows little, and RPBE has no dispersion, so it binds large fragments too weakly. A star marks what is adsorbed. Each fragment is alone in its cell on a clean face, where a film that grows is crowded and rough. Energies are electronic, with no zero-point energy unless they say so. The slab is Rh64, with its lowest 32 atoms held, in a cell of 1.01 nm² by 22.5 Å, with a dipole correction. Its k-mesh is 2×2 shifted for structures and 3×3 shifted for energies, which are extrapolated from a Gaussian smearing of 0.2 eV. Each energy had a search for lower electronic states. rev-vdW-DF2's also tested for a magnet, and the other methods have spin only where it found one. Wavenumbers are with the slab held still, so by the reduced mass the stretch of a bond to one of its atoms is too low, by up to about half where that atom is much the lighter. Reactants and products are each at their lowest found, and apart, from runs that aren't among those timed here. Atoms count as bonded within 1.22 times the sum of their covalent radii plus 0.1 Å, and hollows of different stacking aren't told apart.", "search": "The learned potential PET-MAD began 18 scans and 40 guesses with the bonds half made, and refined the lowest, which it also tried at 24 other places. Another learned potential climbed from 32 copies of the lowest tops. DFT tried 2 of the lowest paths, and a lower one may exist. Moves between sites and conformers are taken to be faster than the step. One calculator jumped between all these structures, which is the likely cause of any warning on its trajectory's energy.", "known_errors": ["Against 15 barriers of small molecules on Ru, Rh, Ir and NiAl, derived from measurements (three are those of functionals that match molecular beams, one of them RPBE), the mean absolute error was 0.41 eV (46% of the mean size) in rev-vdW-DF2, 0.50 (55%) in r²SCAN+rVV10, 0.35 (39%) in optB88-vdW and 0.16 (18%) in RPBE. On average rev-vdW-DF2 put the 7 from the gas 0.56 eV (77%) too low, the 5 splittings on the surface 0.29 eV (31%) too low and the 3 recombinations 0.28 eV (22%) too high. In rev-vdW-DF2, 29 differences between them of over 0.2 eV (0.87 on average) were 58% off, and 86% had the right sign. So rev-vdW-DF2 missed our pass mark (0.2 eV and 25%, with differences under 50% off and 85% right in sign). RPBE met it. Trends between faces are barely tested. No measured case had a halogen, a precursor or a large ligand, or was on Mo or a silicide.", "A random 162 steps were searched again on PET-MAD alone, about three times as hard and from another seed. In rev-vdW-DF2 its top was over 0.1 eV lower (about 14% of a typical barrier) in 24, and that much higher in 11. Only 10 of the lower ones were converged saddles that lead to the products, and those were at most 0.5 eV lower.", "As a test of the program alone, VASP made r²SCAN+rVV10 single points on the same structures for 1099 steps of smaller fragments without spin. Its barriers differed from our DFT code's by a mean 0.004 eV (0.6% of their mean size), and by at most 0.03."], "outcome": "The top is a saddle that was converged on DFT's forces, with a negative curvature along its mode. DFT relaxations from its two sides gave the structures before and after it. Those could stop at 0.05 eV/Å, so either may be a shelf and no true minimum.", "top_above_the_reactants_eV": {"rev-vdW-DF2": 0.75, "r²SCAN+rVV10": 0.71, "optB88-vdW": 0.81, "RPBE": 0.72, "range": "0.10 eV, 13% of their mean size (0.10 eV without RPBE)"}, "reaction_energy_eV": {"rev-vdW-DF2": -0.51, "r²SCAN+rVV10": -0.57, "optB88-vdW": -0.51, "RPBE": -0.62, "range": "0.11 eV, 20% of their mean size (0.06 eV without RPBE)", "signs": "agree"}, "rates": {"about": "By transition-state theory, at kT/h over the highest in free energy of the top and the two sides, with no tunnelling, diffusion or count of equivalent paths. Where two fragments meet, a constant is per site, and is to be multiplied by both coverages. The adsorbate's atoms vibrate harmonically on a rigid slab, with imaginary modes and those under 50 cm⁻¹ raised to that, which understates the entropy of what is loosely bound.", "°C": [200, 300, 400], "forward": {"rev-vdW-DF2_zero_point_change_to_the_top_eV": -0.07, "rev-vdW-DF2_prefactor_over_the_top_at_300_°C_per_s": "1.2e+13", "log10_rate_constant_per_s": {"rev-vdW-DF2": [5.8, 7.1, 8.1], "r²SCAN+rVV10": [6.2, 7.4, 8.3], "optB88-vdW": [5.1, 6.6, 7.6], "RPBE": [6.1, 7.4, 8.3], "range": [1.1, 0.8, 0.7], "range_without_RPBE": [1.1, 0.8, 0.7]}}, "backward": {"rev-vdW-DF2_zero_point_change_to_the_top_eV": 0.02, "rev-vdW-DF2_prefactor_over_the_top_at_300_°C_per_s": "1.5e+12", "log10_rate_constant_per_s": {"rev-vdW-DF2": [-1.5, 0.9, 2.5], "r²SCAN+rVV10": [-1.7, 0.7, 2.4], "optB88-vdW": [-2.1, 0.4, 2.1], "RPBE": [-2.3, 0.2, 2.0], "range": [0.8, 0.7, 0.5], "range_without_RPBE": [0.6, 0.5, 0.4]}}}, "in_rev-vdW-DF2": {"apart": {"CHCNH*": "C to 2 Rh (×2); N to 1 Rh", "CH*": "C to 3 Rh", "CNH*": "C to 3 Rh"}, "along_the_path": {"before": {"eV_against_the_top_on_the_structures_mesh": -0.52, "parting_C1–C3_Å": 1.41, "bonded": "C to 3 Rh (×2); N to 1 Rh"}, "top": {"eV_against_the_top_on_the_structures_mesh": 0.0, "parting_C1–C3_Å": 1.87, "bonded": "C to 3 Rh (×2); N to 1 Rh"}, "after": {"eV_against_the_top_on_the_structures_mesh": -1.21, "parting_C1–C3_Å": 2.86, "bonded": "C to 3 Rh (×2)"}}, "at_the_top": {"bonds_to_the_slab_Å": {"C1–Rh(s)": [1.95, 2.06, 2.06], "C3–Rh(s)": [2.03, 2.04, 2.05], "N4–Rh(s)": [2.33]}, "own_bonds_Å": {"C1–H2": 1.1, "C1–C3": 1.87, "C3–N4": 1.29, "N4–H5": 1.03}, "bader_charge_e": -0.52, "bader_charges_e": {"C1": -0.32, "H2": 0.1, "C3": 0.37, "N4": -1.07, "H5": 0.4}, "work_function_eV": {"clean": 5.43, "with_it": 5.07}, "d_band_centre_of_the_bonded_atoms_when_clean_eV": -1.77, "largest_move_of_a_slab_atom_Å": 0.18, "wavenumbers_cm-1": "136i 175 194 276 337 378 453 578 588 728 890 931 1422 3009 3339", "structure_Å": "C1 0.00 0.00 1.37; H2 0.16 -0.07 2.46; C3 -1.62 0.93 1.36; N4 -2.37 1.43 2.29; H5 -2.99 0.78 2.80; Rh(s) -1.52 -0.72 0.18; Rh(s) 1.25 -0.72 0.06; Rh(s) -0.15 1.67 0.17; Rh(s) -3.00 1.73 0.07"}}, "run_times": ["a search for a fragment's poses with the learned potential PET-MAD (69 atoms): 374 s on 16 vCPUs (AMD EPYC).", "a search for a step's saddles with the learned potential PET-MAD (69 atoms): 534 s on 16 vCPUs (AMD EPYC).", "rev-vdW-DF2 search for a saddle and its ends in our DFT code, with the learned potential PET-MAD choosing the steps (69 atoms): 609 s on 16 vCPUs (AMD EPYC).", "rev-vdW-DF2 relaxation of a slab in our DFT code (64 atoms): 27 s on 16 vCPUs (AMD EPYC).", "rev-vdW-DF2 single point on a slab in our DFT code, with a search for lower electronic states, 3 runs (64 to 69 atoms): 21 to 361 s each on 16 vCPUs (AMD EPYC).", "r²SCAN+rVV10 single point on a slab in our DFT code, with a search for lower electronic states, 2 runs (64 to 69 atoms): 103 to 230 s each on 16 vCPUs (AMD EPYC).", "optB88-vdW single point on a slab in our DFT code, with a search for lower electronic states, 2 runs (64 to 69 atoms): 43 to 86 s each on 16 vCPUs (AMD EPYC).", "RPBE single point on a slab in our DFT code, with a search for lower electronic states, 2 runs (64 to 69 atoms): 26 to 58 s each on 16 vCPUs (AMD EPYC).", "searches for saddles and their ends with a learned potential, and not DFT (69 atoms): 14 s on one shared H100.", "rev-vdW-DF2 force constants of an adsorbate by finite differences in our DFT code (69 atoms): 460 s on 16 vCPUs (AMD EPYC)."]}